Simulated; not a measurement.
{"film": "amorphous InGaZnO₄ of low density (5.24 g/cm³)", "defect": "an oxygen vacancy", "series": "Oxygen vacancies in amorphous InGaZnO₄ of low density (5.24 g/cm³), from site to site", "method": "Plane-wave PAW DFT in our DFT code, at the one k-point (¼, ¼, ¼) and at the film's own fixed lattice. r²SCAN found the structures, with the middle of a smooth cutoff at 330 eV in the searches and then at 540 eV. HSE06, DD-PBE0 and HISS are single points at those structures, at 510 eV. DD-PBE0 has 1/ε∞ = 0.307 of exact exchange, by the film's calculated ε∞, and HISS is a double range-separated hybrid. An even number of electrons was relaxed without spin, and then tested for a lower magnetic state in r²SCAN, but in the hybrids only at saddles with a narrow gap. \"HSE06, relaxed\" is no single point, but has each structure converged again in HSE06. At each charge DFT relaxed starting structures about the site, and for a full shell that stayed there a learned potential proposed more. The lowest form at the site was taken, which needn't be the lowest in the cell. Where hops were searched, it then settled, step by step, into any lower minimum that it reaches with its electrons kept, either over less than 0.2 eV or, if that minimum is no hop away, by a way no higher than its lowest hop. Values are for the settled form unless they say otherwise. A vacancy lies at that O site of the perfect film which is left over when all O are matched to those by the least movement, so it can move while trapped electrons stay on some of the same metals. An ionised one often settles at another site, and its main level then includes that move. Annealing, which wasn't done, would let an ionised one find lower sites and the glass close up further about it, and so raise its levels. A formation energy has the Fermi level at the conduction edge, counts O from ½O₂ and H from ½H₂ at rest, and has Kumagai and Oba's correction for a charge's images. A level (q/q′) is the Fermi level at which those charges tie. Levels are counted from the same method's conduction edge in the perfect cell, with its atoms at rest, so a negative one is in the gap and a positive one in the band. That edge is at Γ, from a 2×2×2 mesh. Electrons that spread over more than a quarter of the atoms are the band's, and give no value. Atoms' shares and charges, lengths and harmonic wavenumbers are r²SCAN's. A free energy adds the ideal gas and three modes for each atom that comes or goes, and no other change in the film's vibrations or edges. To see whether the glass itself had relaxed, each full shell's form was undone, with any missing O put back in the best of up to 25 holes. A form one hop away wasn't, and may include such a gain. It's the end of one of the lowest few hops, and others may end lower. In, Ga and Zn count as bonded to O within 2.65, 2.35 and 2.5 Å, and to H within 2.45, 2.2 and 2.25. A bond to O is broken or made if it passes that by 0.15 Å on both sides. Coordinates are in Å from the O, the vacant site, the H or the middle of two H.", "film's_making": "The film is modelled by 8 cubic, periodic and stoichiometric cells of 168 atoms, with no surface and no hydrogen of their own. A learned potential cooled each from a melt, at 10 K/ps from 1,900 to 700 K, in a swollen box that it then released, which left it less dense, with wider voids. r²SCAN relaxed the cells to zero pressure, though a cube keeps a shear stress of about 1 GPa, and aged them: it put a vacancy (neutral, and +2) or a proton at each O, or a hydride beside each metal atom, relaxed, undid that and relaxed again, and kept any form that was over 0.04 eV lower with no O–O or metal–metal bond. A wider search can still find lower ones. A sputtered or ALD film isn't made so, and its structure may differ.", "known_errors": "At 34 sites r²SCAN's search was repeated with twice the effort and another seed. Of their 60 forms, 49 kept their energy within 0.05 eV. Seven came out lower, by up to 0.4 eV (about 30% of r²SCAN's gap), and four higher, by up to 0.75. Forms in five compositions were relaxed again in cells eight times as large, in r²SCAN at the lower cutoff and with no new search. Some bare vacancies then gave their electrons to the band, and fell by 0.4 to 1.5 eV (30% of r²SCAN's gap or more), so the small cell can hold forms that a film wouldn't. They were all three neutral ones whose filled level lay within 0.3 eV of the conduction edge, three of 13 from there to 0.7, and seven of nine at +1 within 0.6, but none of 13 deeper forms. With electrons kept at the defect, 39 levels moved by 0.05 eV (root mean square; 4% of that gap), and 81 formation energies by 0.06, but 20 others, in which more than five atoms move over 0.5 Å, by 0.18 (15%). At the same structures, 16 r²SCAN levels differed in VASP by 0.04 eV, and 40 formation energies by 0.07 (root mean squares; 3 and 5% of the gap). From each method's conduction edge, 29 levels lay on average 0.57 eV higher in r²SCAN than in the RPA with G₀W₀'s edge, and 0.40 higher in HSE06 (19 and 14% of G₀W₀'s gap). DD-PBE0's and HISS's differed from the RPA's by 2 and 5% of it (root mean squares), though their gaps are 17% wider. Where the ionised vacancy barely stays at its site, how far it settles depends on the search. ", "lab_check": "We found no measured thermodynamic level or formation energy of this defect in an amorphous film, so those and their trends with composition are unchecked. In crystalline ZnO, each method makes the vacancy deep, with no stable +1 charge, as is observed. Its filled level's depth there was 32% (1.0 eV) less than its absorption peak's energy in HSE06, which misses our bar of 0.8 eV, and 9 to 11% less in DD-PBE0 and HISS. With no bar set, 53 neutral vacancies' filled levels in amorphous InGaZnO₄ were compared with the mean optical depths of states in two sorts of transistor, which were put down to vacancies only by comparison with DFT. On average HSE06's were 17 and 31% too shallow, DD-PBE0's 36 and 13% too deep, and HISS's within 15%. HSE06's gap of amorphous InGaZnO₄ is 21% under measured ones, and DD-PBE0's and HISS's are 8 to 9% over.", "cell": {"atoms": "In24 Ga24 Zn24 O96", "side_Å": 13.34, "film's_density_g/cm³": 5.24}, "site": "cell 8, site 78 (GaZn2), an O that was chosen at random, apart from its cell's others", "that_O_in_the_perfect_film": {"its_metals_(and_how_many_O_each_has)": "Ga at 1.83 Å (4 O), Zn at 1.94 Å (4 O), Zn at 1.96 Å (4 O)", "Bader_charge_e": -1.3, "electron's_potential_energy_over_the_mean_at_O_eV": 0.21, "atoms_within_3.5_Å_xyz": "O 0.00 0.00 0.00; Ga 1.35 -0.17 1.22; Zn -1.68 0.96 -0.13; Zn -0.83 -1.70 -0.52; O -2.54 -0.67 -1.11; O 1.36 1.41 2.16; O 1.15 -1.80 2.03; Zn 0.59 2.82 0.87; O 3.07 -0.37 0.49; O -2.73 0.75 1.54; O -0.55 -2.06 -2.43; O -0.02 3.14 -1.18; O 2.35 1.95 -1.43; O -1.57 -2.94 0.81"}, "cell's_gap_eV": {"r²SCAN": 1.46, "HSE06": 2.59, "DD-PBE0": 3.84, "HISS": 3.47, "HSE06, relaxed": 2.65}, "calculated_static_permittivity_in_the_correction": 10.0, "charges": [{"charge": "+2", "starting_structures": "27, of which 5 went to another place or bonding", "has_settled_at_another_O_site": {"its_metals_(and_how_many_O_each_has)": "Ga at 1.87 Å (4 O), Zn at 2.03 Å (4 O), In at 2.04 Å (4 O)", "Bader_charge_e": -1.28, "electron's_potential_energy_over_the_mean_at_O_eV": 0.18}, "from_the_chosen_site_Å": 5.56, "film's_change": {"furthest_move": "O by 3.21 Å", "move_over_0.5_Å": "13 O, 5 Zn, 4 In and 1 Ga", "bonds_broken": "4 In–O, 1 Ga–O and 6 Zn–O", "bonds_made": "6 In–O, 2 Ga–O and 8 Zn–O"}, "atoms_within_3.5_Å_xyz": "In 1.31 -0.13 -1.23; O -0.64 0.55 -1.81; Zn -1.18 1.78 -0.22; O -2.08 0.11 0.73; O 2.06 0.56 0.63; Ga -1.34 -1.59 1.45; Zn -2.36 -0.55 -1.33; O 0.36 -2.33 1.48; O -0.22 2.52 1.23; O -1.72 -2.33 -0.23; O 1.20 -2.12 -1.78; Zn 0.20 -3.03 -0.48; Zn -0.80 1.36 2.66; Zn 1.50 -1.05 2.53; Zn 1.80 2.57 1.35; O 0.14 -0.09 3.43", "formation_energy_eV": {"r²SCAN": 2.98, "HSE06": 3.45, "DD-PBE0": 4.57, "HISS": 4.47, "HSE06, relaxed": 3.56}, "of_which_the_images'_correction_in_r²SCAN_eV": 0.54, "a_lower_form_one_hop_away": {"hop": "the vacancy moves", "barrier_in_r²SCAN_eV": 0.41, "formation_energy_eV": {"r²SCAN": 2.46, "HSE06": 2.69, "DD-PBE0": 3.77, "HISS": 3.56, "HSE06, relaxed": 2.76}}, "formation_energy_at_the_chosen_site,_before_it_settles_eV": {"r²SCAN": 3.39, "HSE06": 3.87, "DD-PBE0": 5.0, "HISS": 4.92, "HSE06, relaxed": 3.93}}, {"charge": "+1", "starting_structures": "5, of which 2 gave electrons to the conduction band", "trapped_electrons": {"of_the_highest_filled_level": "Ga with 3 O has 27% (and gains 0.47 e), Zn with 3 O has 15% (and gains 0.18 e)", "closest_of_those_metals": "Ga–Zn at 3.17 Å, against 3.18 in the perfect film"}, "film's_change": {"furthest_move": "O by 0.88 Å", "move_over_0.5_Å": "4 O", "bonds_broken": "1 In–O and 2 Zn–O", "bonds_made": "1 In–O, 1 Ga–O and 1 Zn–O"}, "trapped_electrons'_Kohn–Sham_level_eV": {"r²SCAN": -0.92, "HSE06": -1.5, "DD-PBE0": -2.6, "HISS": -2.05, "HSE06, relaxed": -1.48}, "formation_energy_eV": {"r²SCAN": 4.5, "HSE06": 4.62, "DD-PBE0": 5.2, "HISS": 5.26, "HSE06, relaxed": 4.66}, "of_which_the_images'_correction_in_r²SCAN_eV": 0.14}, {"charge": "0", "starting_structures": "34, of which 7 gave electrons to the conduction band", "trapped_electrons": {"of_the_highest_filled_level": "Ga with 3 O has 21% (and gains 0.66 e), Zn with 3 O has 19% (and gains 0.45 e)", "closest_of_those_metals": "Ga–Zn at 2.55 Å, against 3.18 in the perfect film"}, "film's_change": {"furthest_move": "O by 1.91 Å", "move_over_0.5_Å": "11 O, 3 Zn, 1 Ga and 1 In", "bonds_broken": "1 In–O, 2 Ga–O and 4 Zn–O", "bonds_made": "1 In–O, 2 Ga–O and 3 Zn–O"}, "atoms_within_3.5_Å_xyz": "Ga 1.10 -0.41 1.06; O -0.05 1.64 -0.48; Zn -0.72 -1.56 -0.30; Zn -1.79 1.01 -0.04; O 1.26 1.16 2.14; O -2.53 -0.64 -0.97; Zn 0.59 2.69 1.05; O 2.92 -0.44 0.35; Ga 0.44 2.05 -2.19; O -0.57 -2.02 -2.24; O 1.31 -1.95 2.15; O -2.72 0.75 1.64", "trapped_electrons'_Kohn–Sham_level_eV": {"r²SCAN": -0.61, "HSE06": -1.18, "DD-PBE0": -2.24, "HISS": -1.65, "HSE06, relaxed": -1.3}, "formation_energy_eV": {"r²SCAN": 3.65, "HSE06": 3.57, "DD-PBE0": 3.7, "HISS": 3.95, "HSE06, relaxed": 3.53}, "a_lower_form_one_hop_away": {"hop": "the vacancy moves", "barrier_in_r²SCAN_eV": 1.85, "formation_energy_eV": {"r²SCAN": 3.56, "HSE06": 3.47, "DD-PBE0": 3.59, "HISS": 3.91, "HSE06, relaxed": 3.48}}}], "level_(+2/0)_from_the_conduction_edge_eV": {"r²SCAN": 0.33, "HSE06": 0.06, "DD-PBE0": -0.44, "HISS": -0.26, "HSE06, relaxed": -0.01}, "that_level_with_the_lower_forms_one_hop_away_eV": {"r²SCAN": 0.55, "HSE06": 0.39, "DD-PBE0": -0.09, "HISS": 0.18, "HSE06, relaxed": 0.36}, "stable_charge_at_the_conduction_edge,_before_any_hop": {"r²SCAN": "+2", "HSE06": "+2", "DD-PBE0": "0", "HISS": "0", "HSE06, relaxed": "0"}, "those_methods_agree_on_it": false, "levels_with_every_charge_at_the_chosen_site_eV": {"(+2/0)": {"r²SCAN": 0.13, "HSE06": -0.15, "DD-PBE0": -0.65, "HISS": -0.48, "HSE06, relaxed": -0.2}, "(+2/+1)": {"r²SCAN": 1.12, "HSE06": 0.75, "DD-PBE0": 0.2, "HISS": 0.34, "HSE06, relaxed": 0.73}, "(+1/0)": {"r²SCAN": -0.86, "HSE06": -1.05, "DD-PBE0": -1.5, "HISS": -1.31, "HSE06, relaxed": -1.13}}, "correlation_energy_U_there,_the_second_electron's_level_less_the_first's_eV": {"r²SCAN": -1.97, "HSE06": -1.8, "DD-PBE0": -1.71, "HISS": -1.65, "HSE06, relaxed": -1.87}, "notes": ["At charge +2, the film doesn't go back once the defect is undone, but in r²SCAN stays 0.47 eV over where it began.", "At charge 0, r²SCAN's search found a way under 0.2 eV high on which it gives electrons to the conduction band.", "At charge 0, the film doesn't go back once the defect is undone, but in r²SCAN stays 0.22 eV over where it began.", "In HISS and relaxed HSE06, the other charge is the stable one after that hop."], "note_on_the_runs": "A run of rough relaxations has up to four, with the time of all and the steps of the longest.", "run_times": ["rough r²SCAN relaxations of a search, in our DFT code, 54 runs (167 to 168 atoms): 48 to 894 s each on 8 vCPUs (AMD EPYC, Intel Xeon).", "relaxations with a learned potential, and not DFT, 2 runs (167 atoms): 3 to 4 s each on one shared H100.", "r²SCAN relaxation and single point, in our DFT code, 7 runs (167 to 168 atoms): 223 to 368 s each on 8 vCPUs (AMD EPYC).", "single points in HSE06, DD-PBE0, HISS, with the search for lower states, in our DFT code, 4 runs (167 to 168 atoms): 42 to 50 s each on one H200.", "HSE06 relaxation and single point, in our DFT code, 4 runs (167 to 168 atoms): 22 to 26 s each on one H200.", "rough r²SCAN relaxations of a search, in our DFT code, 3 runs (167 atoms): 217 to 381 s each on 4 vCPUs (AMD EPYC).", "single points in HSE06, DD-PBE0, HISS, with the search for lower states, in our DFT code (167 atoms): 158 s on one H100.", "HSE06 relaxation and single point, in our DFT code (167 atoms): 59 s on one H100.", "the molecule O₂ in each method, in our DFT code (2 atoms): 46 s on one H200.", "r²SCAN force constants by finite differences, in our DFT code (168 atoms): 252 s on 8 vCPUs (AMD EPYC).", "single points in r²SCAN, HSE06, DD-PBE0, HISS, with the search for lower states, in our DFT code (168 atoms): 135 s on one H200.", "single points in HSE06, with the search for lower states, in our DFT code (168 atoms): 37 s on one H200."]}